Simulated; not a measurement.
{"formula": "Zr3Au", "space_group": "Pm-3n", "property": "surface energy and work function", "of": {"face": "(1 1 0)", "terminations": ["Zr, with Zr at 0.97 Å and Zr at 1.95 Å beneath it as cut", "Au, with Zr at 0.97 Å beneath it as cut"]}, "method": {"name": "r²SCAN on a slab", "program": "dft", "known_error": "In our r²SCAN tests, work functions were 0.2 eV too low on average and up to 0.7 (37 faces of 16 crystals), and five elements' mean surface energies within 21% of measurement; compounds' are untested."}, "notes": ["The surface stress is rough: in our test on one face of a metal, it went from 0.8 to 1.9 N/m with the mesh and the thickness.", "The slab's two sides differ, so its energy and stress are their means, and any pair of numbers is in the order of the terminations.", "The slab is bare and stoichiometric. A learned potential (PET-OMat) chose its cut and starting positions, from which r²SCAN relaxed it, with its middle held. A reconstruction may have been missed, and no other thickness was tried.", "The values leave out spin–orbit coupling."], "structure": {"cell": {"a": 5.508}, "sites": [["Zr", "6c", 0.25, 0, 0.5], ["Au", "2a", 0, 0, 0]], "relaxed_in": "r²SCAN", "starting_structure": "a measured one from the Crystallography Open Database", "slab": {"atoms": 24, "thickness_A": 11.7, "surface_cell": {"a": 5.51, "b": 7.79, "gamma": 90.0}}}, "values": {"mean_surface_energy_J_per_m2": 1.98, "work_function_eV": [3.29, 4.18], "mean_tensile_surface_stress_averaged_over_directions_N_per_m": 1.5, "outer_atoms_move_out_from_slab_middle_A": [{"Zr": -0.18}, {"Au": -0.34}]}, "ground_state": {"method": "r²SCAN", "program": "dft", "energy_above_hull_meV_per_atom": 0, "magnetic_order": "none"}, "notes_on_the_results": {"notes": ["The cut breaks 28.0 Zr–Au (3.08 Å) and 23.3 Zr–Zr (2.75 to 3.37 Å) bonds per nm², for the two new faces together.", "Another cut of this face gives 1.98 J/m²."]}, "run_times": {"this_property": ["The learned potential PET-OMat, first guess at the structure, which DFT may not use (8 atoms): 18 s on 4 vCPUs (AMD EPYC).", "The learned potential PET-OMat, screening and relaxations of candidate slabs, 3 runs (at most 112 atoms): from 32 s (1 face) to 1.8 min (8 faces) on 16 vCPUs, summing to 2.9 min.", "r²SCAN relaxation in a fixed cell, 6 runs (cell with vacuum): from 39 s (24 atoms, 35 k-points, 6 steps) to 2.7 min (48 atoms, 28 k-points, 6 steps) on 16 vCPUs (AMD EPYC), summing to 7.7 min.", "r²SCAN single point, 8 runs: from 19 s (16 atoms, 588 k-points) to 85 s (24 atoms, 70 k-points, cell with vacuum) on 16 vCPUs, summing to 6.5 min.", "r²SCAN single point, 3 runs (8 atoms): from 33 s (1,200 k-points) to 99 s (1,218 k-points) on 4 vCPUs (AMD EPYC), summing to 3.2 min.", "Together these used 4.8 vCPU-hours.", "These runs were for 6 cuts of its faces together."]}}